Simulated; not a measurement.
{"formula": "K2GaAs2", "space_group": "P2_1/c", "property": "refractive index and optical absorption", "method": {"name": "r²SCAN+rVV10 by independent particles, moved to HSE06's gap, without excitons, local fields, phonons or spin–orbit coupling", "program": "dft", "known_error": "In our tests on 54 crystals with direct gaps over 1.2 eV, it missed the refractive index measured below the gap by 3% on average, while Abbe numbers were about a quarter too high, and absorption near the edge was often only half the measured."}, "notes": ["Local fields, which are strong in a molecule or a molecular ion, would lower the index most along its bonds, and can halve the birefringence.", "The onsets share the error of HSE06's gap. In our tests on 150 semiconductors to which it gave 1 to 4 eV, HSE06 missed the measured gap by 0.3 eV on average, and was up to about 1 eV too narrow in ionic ones.", "Coordinates of k are in the reciprocal axes of the conventional cell.", "The remaining notes are on the crystal's structure and ground state.", "The gap in r²SCAN+rVV10 is typically 20 to 30% too narrow, by our tests."], "structure": {"cell": {"a": 8.828, "b": 14.351, "c": 11.021, "beta": 118}, "sites": [["K", "4e", -0.0032, 0.1273, 0.0343], ["K", "4e", 0.2066, 0.1137, 0.5249], ["K", "4e", 0.4161, 0.6331, 0.0893], ["K", "4e", 0.4763, 0.1204, 0.9461], ["Ga", "4e", 0.0013, 0.0581, 0.7409], ["Ga", "4e", 0.1524, 0.716, 0.2514], ["As", "4e", 0.1046, 0.2153, 0.7729], ["As", "4e", 0.2117, 0.5523, 0.2528], ["As", "4e", 0.272, 0.5279, 0.7753], ["As", "4e", 0.3815, 0.6855, 0.7772]], "relaxed_in": "r²SCAN+rVV10", "starting_structure": "a measured one from the Crystallography Open Database"}, "values": {"refractive_index_at_long_wavelengths": 2.52, "electronic_permittivity": 6.35, "refractive_index_at_589_nm": 3.01, "refractive_index_at_589_nm_by_polarisation": {"nearly perpendicular to the ab plane": 2.3, "at 10° from a": 3.08, "along b": 3.54}, "birefringence_at_long_wavelengths": 0.691, "birefringence_at_589_nm": 1.239, "abbe_number": null, "onset_of_direct_absorption_at_1_per_μm_eV": 1.91, "onset_above_band_gap_eV": 0.1, "onset_of_direct_absorption_at_10_per_μm_eV": 2.29, "direct_absorption_at_589_nm_per_μm": 4.5, "efficiency_of_an_ideal_solar_cell_0.5_μm_thick_by_direct_absorption_percent": 22.8}, "ground_state": {"method": "r²SCAN+rVV10", "program": "dft", "energy_above_hull_meV_per_atom": 0, "magnetic_order": "none"}, "notes_on_the_results": {"notes": ["Every transition is moved up by 0.39 eV, which makes the least direct gap 1.91 eV, as in HSE06. The band gap in HSE06 is 1.81 eV, and without phonons nothing is absorbed between the two.", "The transition across r²SCAN+rVV10's least direct gap, at a point near k = (0.24, 0, 0.07), is weak: its Kane energy 2|p|²/m is 0.44 eV, as a mean over polarisations. The first transition at that point whose mean Kane energy is 1 eV or more lies 0.78 eV higher.", "Some polarisation reaches 1 per μm at 1.91 eV, and at 2.14 eV all of them do, a spread of 0.24 eV. The first polarisation lies at 15° from a and the last nearly perpendicular to the ab plane, 84° apart.", "Up to 9 eV, the mean ε₂, smoothed by 0.1 eV, has peaks of 8.3 at 4.6 eV and 3.8 at 7.9 eV.", "Light of 589 nm lies above the direct gap, so the index there is the real part of a complex one, which we haven't tested and which can change fast with the wavelength. The mean index doesn't rise from 656 nm to 486, where it is 2.99 and 2.99, so it has no Abbe number.", "Sunlight (AM1.5G) offers 19.5 mA/cm² above the band gap of 1.81 eV, of which a film 500 nm thick on a mirror, with no reflection at its front, absorbs 16.5 by direct transitions. With only the radiative loss of a perfect absorber with that gap, a film's efficiency would be 22.8%."]}, "run_times": {"this_property": ["HSE06 single point with band energies (40 atoms, 4 k-points, bands at 8 k-points): 1.7 min on 32 vCPUs (Intel Xeon).", "r²SCAN+rVV10 single point with independent-particle optics (40 atoms, 20 k-points, 458 bands, k·p interpolation between the k-points): 3.2 min on 16 vCPUs (Intel Xeon).", "r²SCAN+rVV10 single point with independent-particle optics (40 atoms, 20 k-points, 1 k-point for the optics, 75 empty bands): 89 s on 16 vCPUs (Intel Xeon).", "Together these used 2.2 vCPU-hours."]}}